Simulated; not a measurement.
{"formula": "ScAgAu3", "space_group": "Cm", "property": "surface energy and work function", "of": {"face": "(0 0 1)", "terminations": ["Ag, with Au at 0.96 Å beneath it as cut", "Au, with Au at 1.00 Å and Sc at 1.88 Å beneath it as cut"]}, "method": {"name": "r²SCAN on a slab", "program": "dft", "known_error": "In our r²SCAN tests, work functions were 0.2 eV too low on average and up to 0.7 (37 faces of 16 crystals), and five elements' mean surface energies within 21% of measurement; compounds' are untested."}, "notes": ["The surface stress is rough: in our test on one face of a metal, it went from 0.8 to 1.9 N/m with the mesh and the thickness.", "The cut breaks 26.5 Ag–Au (2.88 to 2.95 Å), 15.9 Au–Au (2.93 to 3.02 Å), 5.3 Sc–Ag (2.95 Å) and 5.3 Sc–Au (2.93 Å) bonds per nm², for the two new faces together.", "The slab's two sides differ, so its energy and stress are their means, and any pair of numbers is in the order of the terminations.", "The slab is bare and stoichiometric. A learned potential (PET-OMat) chose its cut and starting positions, from which r²SCAN relaxed it, with its middle held. A reconstruction may have been missed, and no other thickness was tried.", "The values leave out spin–orbit coupling."], "values": {"mean_surface_energy_J_per_m2": 1.32, "work_function_eV": [4.33, 4.77], "mean_tensile_surface_stress_averaged_over_directions_N_per_m": 1.6, "outer_atoms_move_out_from_slab_middle_A": [{"Ag": -0.03}, {"Au": -0.1}]}, "structure": {"cell": {"a": 9.269, "b": 4.068, "c": 6.56, "beta": 134.29}, "sites": [["Sc", "2a", 0, 0, 0], ["Ag", "2a", 0.1892, 0, 0.5937], ["Au", "2a", 0.3923, 0, 0.1875], ["Au", "2a", 0.593, 0, 0.7989], ["Au", "2a", 0.7911, 0, 0.4007]], "relaxed_in": "r²SCAN", "starting_structure": "a calculated one from the Open Quantum Materials Database", "slab": {"atoms": 15, "thickness_A": 14.1, "surface_cell": {"a": 4.07, "b": 5.06, "gamma": 113.7}}}, "ground_state": {"method": "r²SCAN", "program": "dft", "energy_above_hull_meV_per_atom": 35, "magnetic_order": "none"}, "notes_on_the_results": {"notes": ["Another cut of this face gives 1.29 J/m², as the mean of its two sides."]}, "run_times": {"this_property": ["The learned potential PET-OMat, first guess at the structure, which DFT may not use (5 atoms): 7 s on 4 vCPUs (AMD EPYC).", "The learned potential PET-OMat, screening and relaxations of candidate slabs, 3 runs (at most 112 atoms): from 26 s (1 face) to 74 s (15 faces) on 16 vCPUs (AMD EPYC), summing to 2.1 min.", "r²SCAN relaxation in a fixed cell, 4 runs (cell with vacuum, 4 steps): from 36 s (15 atoms, 81 k-points) to 1.8 min (30 atoms, 40 k-points) on 16 vCPUs (Intel Xeon), summing to 5.5 min.", "r²SCAN single point, 8 runs: from 26 s (5 atoms, 14×14×14 k-mesh) to 2.4 min (30 atoms, 88 k-points, cell with vacuum) on 16 vCPUs (Intel Xeon), summing to 9.0 min.", "Together these used 4.4 vCPU-hours.", "These runs were for 4 cuts of its faces together."]}}